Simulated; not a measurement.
{"formula": "MgPtNbO6", "space_group": "P4_2nm", "property": "Bader charges", "method": {"name": "r²SCAN, with Bader's analysis of the density", "program": "our DFT code", "known_error": "In our tests on over 100 crystals, our DFT code's and VASP's mean charges of an element differed by 0.01 e in the median, and by about 0.3 e at most, in perchlorates, where our DFT code's match a calculation with all the electrons."}, "notes": ["A Bader charge is not an oxidation state: in a salt it's usually smaller, and in an alloy it also counts how the atoms share the space.", "Our own script averages the atoms' charges, and gives any maximum of the density on a bond between two like atoms of a non-metal or metalloid to those atoms.", "Electrons between the atoms, as in an electride, count as an atom's unless the density has a maximum there.", "The values leave out spin–orbit coupling.", "The remaining notes are on the crystal's structure and ground state.", "Without a U, r²SCAN can turn an insulating oxide or halide with moments into a metal.", "r²SCAN can give a metal moments that are too large, or that the real one lacks, and can choose the wrong order."], "structure": {"cell": {"a": 4.67, "c": 9.23}, "sites": [["Mg", "2a", 0, 0, 0], ["Pt", "2a", 0, 0, 0.3314], ["Nb", "2a", 0, 0, 0.6702], ["O", "4c", 0.1879, 0.1879, 0.4991], ["O", "4c", 0.1973, 0.1973, 0.1715], ["O", "4c", 0.2041, 0.2041, 0.8237]], "relaxed_in": "r²SCAN", "starting_structure": "a calculated one from the Alexandria database"}, "values": {"mean_charges_e": {"Mg": 1.77, "Pt": 1.9, "Nb": 2.88, "O": -1.09}, "mean_basin_volumes_Å3": {"Mg": 4.6, "Pt": 11.7, "Nb": 9.0, "O": 12.6}}, "ground_state": {"method": "r²SCAN", "program": "our DFT code", "energy_above_hull_meV_per_atom": 88, "magnetic_order": "ferromagnetic"}, "notes_on_the_results": {"notes": ["The remaining notes are on the crystal's structure and ground state.", "Spin–orbit coupling takes the ground state's density of states at the Fermi level from 0.27 to 0.48 per eV per atom.", "Spin–orbit coupling takes the ground state's largest spin moment from 0.28 to 0.19 μB."]}, "run_times": {"this_property": ["Our DFT code, r²SCAN single point with Bader charges (18 atoms, 512 k-points, spin-polarised): 39 s on 16 vCPUs (AMD EPYC)."]}}